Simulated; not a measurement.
{"formula": "Sr11(CN2)2N6", "space_group": "P4_2/mnm", "property": "effective masses", "method": {"name": "r²SCAN without spin–orbit coupling or phonons, as the bare bands' conductivity masses, averaged over each edge's carriers at 300 K", "program": "The DFT code and BoltzTraP2 26.3.1", "known_error": "We have no test on bands as narrow as its holes', whose masses depend strongly on the functional, and whose real carriers often hop as small polarons, while in our tests the electrons' masses of 12 semiconductors were 8% off HSE06's."}, "notes": ["A carrier's mass is the harmonic mean over directions.", "The distance to the next band is the least at one k-point, among the states within 0.1 eV of the edge.", "Values are capped at 50 mₑ. A heavier mass is only rough, and the interpolation's noise can make it far too light."], "values": {"electron_mass_mₑ": 0.49, "electron_masses_by_direction_mₑ": {"in the ab plane": 0.46, "along c": 0.55}, "electron_density_of_states_mass_mₑ": 0.47, "effective_density_of_conduction_states_at_300_K_per_cm3": 8e+18, "conduction_bottom_at": "Γ", "distance_to_the_next_conduction_band_eV": 0.38, "hole_mass_mₑ": 3.0, "hole_masses_by_direction_mₑ": {"in the ab plane": "over 50", "along c": 1.1}, "hole_density_of_states_mass_mₑ": 4.9, "effective_density_of_valence_states_at_300_K_per_cm3": 2.7e+20, "valence_top_at": "Γ", "distance_to_the_next_valence_band_eV": 0.0}, "structure": {"cell": {"a": 15.372, "c": 3.868}, "sites": [["Sr", "2a", 0, 0, 0], ["Sr", "4f", 0.1705, 0.1705, 0], ["Sr", "8i", 0.1185, 0.6118, 0], ["Sr", "8i", 0.2948, 0.4795, 0], ["C", "4g", 0.1813, 0.8187, 0], ["N", "4g", 0.1244, 0.8756, 0], ["N", "4g", 0.2379, 0.7621, 0], ["N", "4g", 0.4087, 0.5913, 0], ["N", "8i", 0.0328, 0.31, 0]], "relaxed_in": "r²SCAN", "starting_structure": "a calculated one from the Materials Project"}, "ground_state": {"method": "r²SCAN", "program": "dft", "energy_above_hull_meV_per_atom": 0, "magnetic_order": "none"}, "notes_on_the_results": {"notes": ["Holes, whose edge lies at Γ: 54 mₑ in the ab plane and 1.05 along c, with a harmonic mean of 3.03. Their density-of-states mass, with all bands and valleys, is 4.88 mₑ. At the edge's own wavevector, the next band lies 0.02 eV lower. Among the states within 0.1 eV of the edge, that vertical distance falls to zero.", "The remaining notes are on the crystal's structure and ground state.", "At its size, the gap in r²SCAN is typically 20 to 40% too narrow, by our tests, and can be under half the real one."]}, "run_times": {"this_property": ["r²SCAN single point with band energies, 6 runs (46 atoms, 24 k-points): from 25 s (bands at 16 k-points) to 2.5 min (bands at 320 k-points) on 16 vCPUs (AMD EPYC), summing to 7.1 min.", "BoltzTraP2, band interpolation and Boltzmann transport (46 atoms, 20 bands, 200 irreducible k-points): 7 s on 4 vCPUs (AMD EPYC).", "Together these used 1.9 vCPU-hours."]}}